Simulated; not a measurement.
{"formula": "Mg7Ga4", "space_group": "P-6m2", "property": "optical response and colour of a metal", "method": {"name": "r²SCAN", "program": "dft", "known_error": "In our tests on 21 metals, its reflectance near 633 nm missed the measured one by 4 percentage points in the median, but by 19 to 28 in copper, TiN and AuAl₂, and in an earlier test by 38 in VN."}, "notes": ["The spectrum is that of independent particles, without local fields or spin–orbit coupling. The free electrons' damping isn't calculated, but taken as 0.1 eV. The transitions between bands are smeared by 0.1 eV, and their lifetimes, which would smooth peaks and dips, are left out.", "A reflectance is a flat surface's at normal incidence, and the colour is that of its mirror reflection in daylight. They and ε are means over polarisations. The film is free-standing and has that mean ε, and the sunlight is AM1.5G. The sphere is far smaller than the wavelength, and a value for a range is a mean over photon energy.", "The lowest plasmon is taken as the first energy at which ε₁ rises through zero with an ε₂ under 2, or under 5 if that zero is sharp. The strongest peak of energy loss can lie far higher. Over 8 eV ε₁ often grazes zero, so the plasmon can be many eV wide, and another zero could have counted. Its energy hasn't been tested against measurement."], "values": {"unscreened_plasma_energy_of_free_electrons_eV": 5.41, "least_unscreened_plasma_energy_over_polarisations_eV": 3.95, "polarisation_of_plasmon_and_onset": "along c", "lowest_plasmon_eV": 12.96, "interband_onset_eV": null, "reflectance_percent": {"450 nm": 75, "550 nm": 76, "633 nm": 72, "650 nm": 71}, "permittivity_at_633_nm": {"ε1": -13, "ε2": 51}, "interband_ε2": {"0.5 eV": 58, "0.75 eV": 41, "1 eV": 26, "1.25 eV": 24, "1.5 eV": 26, "2 eV": 49, "3 eV": 14, "5 eV": 2.1}, "plasmonic_quality_−ε1/ε2_at_633_nm": 0.25, "colour_CIELAB": {"L*": 90, "a*": -3, "b*": 0, "C*": 3}, "sunlight_absorbed_by_an_opaque_piece_percent": 29, "daylight_through_a_10_nm_film_percent": 9, "width_of_hyperbolic_range_eV": 0.19, "absorption_of_a_small_sphere_in_water_um2_per_um3": {"400 to 700 nm": 7.3, "700 to 1350 nm": 2.9}, "mean_interband_ε2_from_800_to_2500_nm": 33}, "structure": {"cell": {"a": 8.889, "c": 3.213}, "sites": [["Mg", "1a", 0, 0, 0], ["Mg", "3j", 0.5328, 0.4672, 0], ["Mg", "3k", 0.1881, 0.8119, 0.5], ["Ga", "1c", "1/3", "2/3", 0], ["Ga", "3k", 0.8349, 0.1651, 0.5]], "relaxed_in": "r²SCAN", "starting_structure": "a calculated one from the Alexandria database"}, "ground_state": {"method": "r²SCAN", "program": "dft", "energy_above_hull_meV_per_atom": 12, "magnetic_order": "none"}, "notes_on_the_results": {"notes": ["The free electrons' plasma energy is 5.41 eV (4.0 across c and 7.5 along c). The plasmon is given for light polarised along c, where the crystal conducts best. With the transitions between bands, the lowest plasmon lies at 12.96 eV, where that polarisation's ε₁ rises through zero and ε₂, with the free electrons' part, is 0.10.", "Up to 8 eV, the mean ε₂ of the transitions between bands has a local peak of 54 at 1.8 eV. For light polarised along c, the ε₂ of the transitions between bands is already over 1 at 0.3 eV, the lowest energy that is looked at, so no onset is given. A clear window, in which it stays under 1 just above the plasmon, is looked for only where the plasmon lies under 5 eV.", "At 633 nm, depending on the polarisation, it reflects 72% across c and 70% along c, a contrast of 2 points.", "The absorption of a small sphere of it in water has no strong, clear peak between 0.5 and 5 eV, but rises to 93 μm² per μm³ by 5 eV. The sphere's plasmon needs ε₁ near −3.5 and a small ε₂.", "From 1.37 eV to 1.56 eV the crystal is hyperbolic: ε₁ is negative for one polarisation and positive for another, and in both larger in size than ε₂. The loss matters least at 1.48 eV, where ε is 36 + 28i across c and −26 + 19i along c. Its lower end is set by the positive ε₁, and just beyond it ε is 23 + 23i across c. Its upper end is set by the positive ε₁, and just beyond it ε is 43 + 44i across c."]}, "run_times": {"this_property": ["r²SCAN single point with independent-particle optics (11 atoms, 350 k-points, 64 empty bands): 67 min on 4 vCPUs (AMD EPYC)."]}}